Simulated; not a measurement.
{"formula": "RuSbTe", "space_group": "P2_1", "property": "Mössbauer parameters", "of": {"nucleus": "121Sb"}, "method": {"name": "r²SCAN", "program": "dft", "known_error": "In our tests its isomer shifts missed 16 measured ones by 0.5 mm/s on average, and its quadrupole couplings missed 83 measured ones of various elements, three of them Sb's, by 10% in the median."}, "notes": ["The parameters are for atoms at rest. Velocities are for the γ ray of 37.13 keV. The coupling is eQVzz, for the ground level's tabulated quadrupole moment Q of −543 mb (Stone, IAEA, INDC(NDS)-0833, 2021). A site's number counts its element's sites in the structure's order.", "The isomer shift is against InSb, from the density at the nucleus by a straight line that is fitted to the measured shifts of 16 sites. In our tests that line put InSb itself at +0.47 mm/s, and not at zero. How well it ranks similar crystals hasn't been tested.", "Spin–orbit coupling is left out, which can move the gradients at and beside Sb and Te. In our tests it moved some heavy elements' by next to nothing, and Bi's in Bi₂Se₃ by over half."], "caution": "The crystal's structure or ground state is in some doubt; see the notes after the results.", "structure": {"cell": {"a": 6.656, "b": 6.569, "c": 6.74, "beta": 114.35}, "sites": [["Ru", "2a", 0.223, 0, 0.4596], ["Ru", "2a", 0.2279, 0.5, 0.9573], ["Sb", "2a", 0.1496, 0.8532, 0.0784], ["Sb", "2a", 0.3554, 0.3592, 0.3706], ["Te", "2a", 0.1552, 0.6339, 0.5729], ["Te", "2a", 0.352, 0.1285, 0.8739]], "relaxed_in": "r²SCAN", "starting_structure": "a calculated one from the Alexandria database"}, "values": {"sites": {"Sb1": {"isomer_shift_mm_per_s": -0.19, "quadrupole_coupling_mm_per_s": 14.31, "Vzz_1e21_V_per_m2": -32.6, "asymmetry": 0.54, "Vzz_axis": "at 18° to its shortest bond (to Ru)"}, "Sb2": {"isomer_shift_mm_per_s": -0.28, "quadrupole_coupling_mm_per_s": -13.18, "Vzz_1e21_V_per_m2": 30.1, "asymmetry": 0.39, "Vzz_axis": "towards a neighbouring Te"}}, "mean_isomer_shift_mm_per_s": -0.23}, "ground_state": {"method": "r²SCAN", "program": "dft", "energy_above_hull_meV_per_atom": 11, "magnetic_order": "none"}, "notes_on_the_results": {"notes": ["By Löwdin's projections, Sb1's valence shell holds 1.65 s and 3.17 p electrons, of which the p orbital along the axis of Vzz holds 1.21 electrons, and the two across it 0.98 each on average; Sb2's valence shell holds 1.68 s and 3.24 p electrons, of which the p orbital along the axis of Vzz holds 0.91 electrons, and the two across it 1.16 each on average. These counts move charge from anions to cations, so they compare only between sites with like neighbours, and to about 0.03 electron. In our tests such counts followed large changes of a gradient, but not always those of about 10%. In a few test crystals an s electron was worth about −19 mm/s of shift, and a p electron +1.", "The remaining notes are on the crystal's structure and ground state.", "The crystal lies 11 meV per atom above another structure of this formula, one from our own calculations in space group P2_1/c.", "Without spin–orbit coupling, a narrow gap in r²SCAN of a compound of Sb, Te, Hg or Tl can be too wide as well as too narrow."]}, "run_times": {"this_property": ["r²SCAN single point with electric field gradients (12 atoms, 150 k-points): 40 s on 4 vCPUs (AMD EPYC).", "r²SCAN single point (12 atoms, 150 k-points): 64 s on 4 vCPUs (AMD EPYC).", "Together these used 6.9 vCPU-minutes."]}}